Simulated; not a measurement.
{"formula": "FeNi3", "space_group": "P4/mmm", "property": "optical response and colour of a metal", "method": {"name": "r²SCAN", "program": "dft", "known_error": "In our tests on 21 metals, its reflectance near 633 nm missed the measured one by 4 percentage points in the median, but by 19 to 28 in copper, TiN and AuAl₂, and in an earlier test by 38 in VN."}, "notes": ["The spectrum is that of independent particles, without local fields or spin–orbit coupling. The free electrons' damping isn't calculated, but taken as 0.1 eV. The transitions between bands are smeared by 0.1 eV, and their lifetimes, which would smooth peaks and dips, are left out.", "A reflectance is a flat surface's at normal incidence, and the colour is that of its mirror reflection in daylight. They and ε are means over polarisations. The film is free-standing and has that mean ε, and the sunlight is AM1.5G. The sphere is far smaller than the wavelength, and a value for a range is a mean over photon energy.", "These are the figures of the magnetic order that is given, and can change much with that order. The plasma energy and colour can be far off if the moments are false.", "The lowest plasmon is taken as the first energy at which ε₁ rises through zero with an ε₂ under 2, or under 5 if that zero is sharp. The strongest peak of energy loss can lie far higher. Over 8 eV ε₁ often grazes zero, so the plasmon can be many eV wide, and another zero could have counted. Its energy hasn't been tested against measurement.", "The remaining notes are on the crystal's structure and ground state.", "r²SCAN puts the magnetic metals Cr, Fe and Co too low in energy beside many of their compounds, so one that has been made can seem unstable, most of all where that element is among its competing phases.", "r²SCAN can give a metal moments that are too large, or that the real one lacks, and can choose the wrong order."], "structure": {"cell": {"a": 2.48, "c": 7.052}, "sites": [["Fe", "1a", 0, 0, 0], ["Ni", "1b", 0, 0, 0.5], ["Ni", "2h", 0.5, 0.5, 0.2544]], "relaxed_in": "r²SCAN", "starting_structure": "a calculated one from the Alexandria database"}, "values": {"unscreened_plasma_energy_of_free_electrons_eV": 6.94, "least_unscreened_plasma_energy_over_polarisations_eV": 6.24, "polarisation_of_plasmon_and_onset": "across c", "lowest_plasmon_eV": 11.7, "interband_onset_eV": null, "reflectance_percent": {"450 nm": 65, "550 nm": 66, "633 nm": 64, "650 nm": 64}, "permittivity_at_633_nm": {"ε1": -8.4, "ε2": 24}, "interband_ε2": {"0.5 eV": 44, "0.75 eV": 35, "1 eV": 27, "1.25 eV": 30, "1.5 eV": 29, "2 eV": 24, "3 eV": 12, "5 eV": 4.8}, "plasmonic_quality_−ε1/ε2_at_633_nm": 0.34, "colour_CIELAB": {"L*": 85, "a*": -1, "b*": 0, "C*": 1}, "sunlight_absorbed_by_an_opaque_piece_percent": 30, "daylight_through_a_10_nm_film_percent": 17, "width_of_hyperbolic_range_eV": 0.0, "absorption_of_a_small_sphere_in_water_um2_per_um3": {"400 to 700 nm": 13, "700 to 1350 nm": 4.1}, "mean_interband_ε2_from_800_to_2500_nm": 32}, "ground_state": {"method": "r²SCAN", "program": "dft", "energy_above_hull_meV_per_atom": 86, "magnetic_order": "ferromagnetic"}, "notes_on_the_results": {"notes": ["The free electrons' plasma energy is 6.94 eV (7.3 across c and 6.2 along c). The plasmon is given for light polarised across c, where the crystal conducts best. With the transitions between bands, the lowest plasmon lies at 11.70 eV, where that polarisation's ε₁ rises through zero and ε₂, with the free electrons' part, is 1.9.", "For light polarised across c, the ε₂ of the transitions between bands is already over 1 at 0.3 eV, the lowest energy that is looked at, so no onset is given. A clear window, in which it stays under 1 just above the plasmon, is looked for only where the plasmon lies under 5 eV.", "The absorption of a small sphere of it in water has no strong, clear peak between 0.5 and 5 eV, but rises to 106 μm² per μm³ by 5 eV. The sphere's plasmon needs ε₁ near −3.5 and a small ε₂.", "The remaining notes are on the crystal's structure and ground state.", "The crystal lies 86 meV per atom above another structure of this formula, a measured one (COD 9013941) in space group Pm-3m."]}, "run_times": {"this_property": ["r²SCAN single point with independent-particle optics (4 atoms, 4,800 k-points, 36 empty bands, spin-polarised): 57 min on 4 vCPUs (AMD EPYC)."]}}